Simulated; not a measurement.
{"formula": "Nb2Te3Se", "space_group": "P-6m2", "property": "orbital make-up of the electronic states", "method": {"name": "r²SCAN+rVV10, with Löwdin's projections of the states", "program": "our DFT code", "known_error": "In our tests on 61 crystals, our DFT code and VASP agreed within 0.05 eV on a centre and 1 point on a share nine times in ten, but another choice of orbitals often changes a share by 10 to 60% of itself, and typically moves a centre by 0.1 eV, or by 0.3 for an early metal's d and 0.7 for a metal's p."}, "notes": ["Our DFT code projects the states on free atoms' orbitals, made orthogonal by Löwdin's method, and our own script averages over energy, so counts and shares are approximate.", "A shell's centre is the mean energy of the middle 80% of its filled states, over all its element's atoms, and its marks are the means around their 10% and 90% points. Its count includes its share of the bonds, so a formally empty shell has one too.", "Energies are from the Fermi level, and states are counted down to −17 eV. A shell may have gaps between its marks, so its centre is a mean and needn't be a level. Weight in a distant band can pull a mark far out, and the centre too.", "Densities of states are of both spins, and are converged to about 5%, except beside narrow peaks and in dips. Those at the Fermi level are averaged over about 0.1 eV, so beside a steep edge they take in its tail.", "The rest of the states lies in shells that aren't named, such as most elements' outer s, or in no orbital, as between the atoms. Most metals' empty p shells aren't projected on, so their neighbours' counts and shares take in part of that weight.", "These states are calculated without spin–orbit coupling, which would split Se 4p and Te 5p.", "The remaining notes are on the crystal's structure and ground state.", "r²SCAN+rVV10 can give a metal moments that are too large, or that the real one lacks, and can choose the wrong order."], "caution": "The crystal's structure or ground state is in some doubt; see the notes after the results.", "values": {"filled_shells": {"Nb 4d": {"electrons_per_atom": 4.2, "centre_eV": -2.42, "lower_mark_eV": null, "upper_mark_eV": -0.6}, "Te 5s": {"electrons_per_atom": 1.8, "centre_eV": -11.06, "lower_mark_eV": -12.0, "upper_mark_eV": -7.1}, "Te 5p": {"electrons_per_atom": 4.2, "centre_eV": -2.68, "lower_mark_eV": -4.7, "upper_mark_eV": -0.8}, "Se 4p": {"electrons_per_atom": 4.4, "centre_eV": -3.12, "lower_mark_eV": -4.9, "upper_mark_eV": -1.3}}, "states_at_the_fermi_level_per_eV_per_atom": 0.4, "mean_states_per_eV_per_atom_in_ranges_from_the_fermi_level": {"−1.5 to 0 eV": 0.79, "−0.3 to 0 eV": 0.34, "0 to 0.3 eV": 0.47, "0 to 1.5 eV": 0.27}, "shares_at_the_fermi_level_percent": {"Nb 4d": 69, "Te 5p": 18, "Se 4p": 7, "Te 5s": 1, "the rest": 5}, "states_at_the_fermi_level_per_eV_per_atom_of_its_element": {"Nb 4d": 0.84, "Te 5s": 0.006, "Te 5p": 0.14, "Se 4p": 0.17}}, "structure": {"cell": {"a": 3.637, "c": 27.643}, "sites": [["Nb", "1a", 0, 0, 0], ["Nb", "1b", 0, 0, 0.5], ["Nb", "2h", "1/3", "2/3", 0.2434], ["Te", "2g", 0, 0, 0.1765], ["Te", "2g", 0, 0, 0.3103], ["Te", "2h", "1/3", "2/3", 0.4331], ["Se", "2h", "1/3", "2/3", 0.0585]], "relaxed_in": "r²SCAN+rVV10", "starting_structure": "a calculated one from the Alexandria database"}, "ground_state": {"method": "r²SCAN+rVV10", "program": "our DFT code", "energy_above_hull_meV_per_atom": 27, "magnetic_order": "ferromagnetic", "kind_of_order_is_decided_in_this_method": false}, "notes_on_the_results": {"notes": ["Part of Nb 4d lies far down, among the s bands, which pull its lower mark down to −6.8 eV, so that isn't given as a value.", "Within 1.5 eV of the Fermi level the density of states, per eV and atom and averaged over about 0.1 eV, is highest (1.26) at the lower end of that range. Within 1.5 eV of the Fermi level it is lowest (0.063) at +1.10 eV.", "The remaining notes are on the crystal's structure and ground state.", "The magnetic order is undecided, since the lowest states are too close to rank with confidence."]}, "run_times": {"this_property": ["Our DFT code, r²SCAN+rVV10 single point with density of states (12 atoms, 363 k-points, 1,323-point k-mesh for the density of states, spin-polarised): 2.0 min on 16 vCPUs (AMD EPYC)."]}}